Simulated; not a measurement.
{"formula": "BaRuZn2In", "space_group": "P4/mmm", "property": "Mössbauer parameters", "of": {"nucleus": "99Ru"}, "method": {"name": "r²SCAN", "program": "dft", "known_error": "In our tests its isomer shifts missed 11 measured ones by 0.06 mm/s on average, of a range of 1.9."}, "notes": ["The parameters are for atoms at rest. Velocities are for the γ ray of 89.4 keV. The coupling is eQVzz, for the excited level's tabulated quadrupole moment Q of +231 mb (Stone, IAEA, INDC(NDS)-0833, 2021).", "The isomer shift is against Ru metal, from the density at the nucleus by a straight line that is fitted to the measured shifts of 11 sites. Four of those are complex ions, which we calculated in salts of our own choice. We haven't compared this nucleus's calculated couplings with measured ones.", "Spin–orbit coupling is left out, which can move the gradients at and beside In. In our tests it moved some heavy elements' by next to nothing, and Bi's in Bi₂Se₃ by over half."], "caution": "Some of these results are doubtful; see the notes after them.", "structure": {"cell": {"a": 4.946, "c": 5.081}, "sites": [["Ba", "1a", 0, 0, 0], ["Ru", "1d", 0.5, 0.5, 0.5], ["Zn", "2e", 0, 0.5, 0.5], ["In", "1c", 0.5, 0.5, 0]], "relaxed_in": "r²SCAN", "starting_structure": "a calculated one from the Alexandria database"}, "values": {"sites": {"Ru": {"isomer_shift_mm_per_s": -0.35, "quadrupole_coupling_mm_per_s": 0.06}}}, "ground_state": {"method": "r²SCAN", "program": "dft", "energy_above_hull_meV_per_atom": 88, "magnetic_order": "none"}, "notes_on_the_results": {"notes": ["At Ru, a coarser mesh of k-points changes the quadrupole coupling by 0.02 mm/s.", "So its gradient, in 10²¹ V/m², isn't given as a value: Vzz = +0.80 along c (towards a neighbouring In) and η = 0.", "By Löwdin's projections, Ru's d orbitals hold 7.89 electrons, and dxy + dx²−y² − (dxz + dyz)/2 − dz² is +0.24, with z along the axis of Vzz. These counts move charge from anions to cations, so they compare only between sites with like neighbours, and to about 0.03 electron. A positive imbalance makes Vzz more positive, but uneven p orbitals, which aren't counted, often outweigh it."]}, "run_times": {"this_property": ["r²SCAN single point with electric field gradients, 2 runs (5 atoms): 20 s (1,458 k-points) and 38 s (3,136 k-points) on 4 vCPUs (AMD EPYC).", "r²SCAN single point (5 atoms, 686 k-points): 19 s on 4 vCPUs (AMD EPYC).", "Together these used 5.1 vCPU-minutes."]}}